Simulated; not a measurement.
{"formula": "BaRh2Zn", "space_group": "Pmmn", "property": "plasma frequency and Fermi velocity", "method": {"name": "r²SCAN", "program": "The DFT code and BoltzTraP2 26.3.1", "known_error": "In our tests on 28 metals, its plasma frequencies missed the measured ones by 13% in the median and were mostly too high, most of all in the magnets Fe and FeSn, at 1.7 and 2.6 times the measured."}, "notes": ["BoltzTraP2 interpolated the bands from 1221 irreducible k-points. The sums over the Fermi surface are at 300 K, without spin–orbit coupling. The plasma frequency is Drude's, unscreened. All electrons are taken to have one mean free path λ, which isn't calculated. Correlations that make electrons heavier are left out.", "These are the figures of the magnetic order that is given, and can change much with that order."], "caution": "The crystal's structure or ground state is in some doubt; see the notes after the results.", "structure": {"origin_choice": 2, "cell": {"a": 4.433, "b": 7.384, "c": 5.8}, "sites": [["Ba", "2a", 0.25, 0.25, 0.0953], ["Rh", "4e", 0.25, 0.0734, 0.5654], ["Zn", "2b", 0.25, 0.75, 0.4157]], "relaxed_in": "r²SCAN", "starting_structure": "a calculated one from the Alexandria database"}, "values": {"plasma_frequency_eV": 2.28, "rms_fermi_velocity_1e5_m_per_s": 2.33, "resistivity_times_mean_free_path_1e-16_ohm_m2": 29.2, "lowest_plasma_frequency_eV": 1.34, "highest_plasma_frequency_eV": 2.75, "resistivity_times_mean_free_path_along_best_axis_1e-16_ohm_m2": 19.9, "resistivity_times_mean_free_path_along_worst_axis_1e-16_ohm_m2": 79.3, "spin_polarisation_of_current_percent": 18}, "ground_state": {"method": "r²SCAN", "program": "dft", "energy_above_hull_meV_per_atom": 50, "magnetic_order": "ferromagnetic", "kind_of_order_is_decided_in_this_method": false}, "notes_on_the_results": {"notes": ["The plasma frequency is 2.75 eV along a, 2.51 along b and 1.34 along c, with a root mean square of 2.28.", "The resistivity times λ is 19.9 × 10⁻¹⁶ Ω m² along b, 25.1 along a and 79.3 along c, with a harmonic mean of 29.2.", "The mean plasma frequency is 1.75 eV for the majority spin and 1.47 eV for the minority spin, which add in squares. In these sums the two spins have 0.13 and 0.74 states per eV and atom, with root-mean-square velocities of 4.60 and 1.62 × 10⁵ m/s. With one relaxation time, the current's spin polarisation is 18%, in favour of the majority spin.", "The remaining notes are on the crystal's structure and ground state.", "The crystal lies 50 meV per atom above another structure of this formula, one from Alexandria in space group R-3m.", "The magnetic order is undecided, since the lowest states are too close to rank with confidence. DFT often gives a metal weak moments that the real one lacks, so this one's may not be real."]}, "run_times": {"this_property": ["r²SCAN single point with band energies, 8 runs (8 atoms, 480 k-points, spin-polarised): from 24 s (bands at 81 k-points) to 60 s (bands at 611 k-points) on 16 vCPUs (Intel Xeon), summing to 5.4 min.", "BoltzTraP2, band interpolation and Boltzmann transport, 4 runs (8 atoms): from 5 s (10 bands, 81 irreducible k-points) to 15 s (11 bands, 1,221 irreducible k-points) on 4 vCPUs (AMD EPYC), summing to 32 s.", "Together these used 89 vCPU-minutes."]}}